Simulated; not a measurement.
{"formula": "Be2MnBr6", "space_group": "Ibam", "property": "Bader charges", "method": {"name": "r²SCAN+U+rVV10 (U = 1.7 eV on Mn), with Bader's analysis of the density", "program": "our DFT code", "known_error": "In our tests on over 100 crystals, our DFT code's and VASP's mean charges of an element differed by 0.01 e in the median, and by about 0.3 e at most, in perchlorates, where our DFT code's match a calculation with all the electrons."}, "notes": ["Sites are numbered by element in the order of the structure's list, and are given only where an element's atoms differ by 0.05 e or more.", "A Bader charge is not an oxidation state: in a salt it's usually smaller, and in an alloy it also counts how the atoms share the space.", "Our own script averages the atoms' charges, and gives any maximum of the density on a bond between two like atoms of a non-metal or metalloid to those atoms.", "The remaining notes are on the crystal's structure and ground state.", "In our tests on five chlorides and bromides, the gap in r²SCAN with a U was up to 1.5 eV too narrow.", "r²SCAN+U+rVV10 can choose the wrong magnetic order, or give one to a crystal that really has none."], "values": {"mean_charges_e": {"Be": 1.69, "Mn": 1.33, "Br": -0.78}, "charges_of_unlike_sites_e": {"Br1": -0.85, "Br2": -0.75}, "mean_basin_volumes_Å3": {"Be": 2.2, "Mn": 14.5, "Br": 38.1}}, "structure": {"cell": {"a": 6.128, "b": 13.4, "c": 12.166}, "sites": [["Be", "8j", 0.1448, 0.1775, 0], ["Mn", "4a", 0, 0, 0.25], ["Br", "8j", 0.2151, 0.8304, 0], ["Br", "16k", 0.2278, 0.394, 0.3524]], "relaxed_in": "r²SCAN+U+rVV10 (U = 1.7 eV on Mn)", "starting_structure": "a calculated one from the Alexandria database"}, "ground_state": {"method": "r²SCAN+U+rVV10", "program": "our DFT code", "energy_above_hull_meV_per_atom": 52, "magnetic_order": "antiferromagnetic"}, "run_times": {"this_property": ["Our DFT code, r²SCAN+U+rVV10 single point with Bader charges (18 atoms, 81 k-points, spin-polarised): 22 s on 16 vCPUs (AMD EPYC)."]}}